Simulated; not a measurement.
{"formula": "Cs3SbS4", "space_group": "Pnma", "property": "lattice thermal conductivity", "of": {"temperature_K": 300}, "method": {"name": "the phonons' Boltzmann equation with three-phonon, four-phonon and isotope scattering, and wave-like tunnelling between branches, on forces from r²SCAN+rVV10", "program": "The DFT code, phono3py 4.13 and FourPhonon 1.3, with our own scripts for the force constants", "known_error": "In our test of r²SCAN near 300 K on 7 crystals with such strongly damped phonons, it was typically a factor of 1.4 from the measured value, and mostly too low."}, "notes": ["The conductivity is a mean over directions, for the perfect lattice as it is at 0 K, whether or not that survives to this temperature.", "The force constants were fitted to the forces in 46 randomly displaced supercells, with Born charges found by perturbation theory with r²SCAN.", "The strongest bonds set the cubic forces' share, which says little of a loosely held atom.", "The carriers' medians are weighted by the heat that each mode carries, and that of the free path needn't be the product of the other two. These medians follow whichever modes still carry the heat, so more scattering can raise them.", "Branches are counted from the lowest at each wavevector.", "The phonons' mesh has 125 wavevectors, and a listed mode's share of the heat is that of all its equivalent wavevectors together. The modes nearest Γ also stand for the longer waves that the mesh misses, so their shares, and those of the lowest frequencies, depend on the mesh. The four-phonon rates are sampled at random, so the lifetime and share of a mode that is scattered mostly that way can be far off.", "Tunnelling between branches is in the conductivity, and is left out of the shares of the heat and of the medians.", "An element's sites are numbered in the order in which the structure lists them.", "Wavevectors q are in the reciprocal axes of the conventional cell.", "The values leave out spin–orbit coupling.", "The remaining notes are on the crystal's structure and ground state.", "The gap in r²SCAN+rVV10 is typically 20 to 30% too narrow, by our tests."], "caution": "Some of these results are doubtful; see the notes after them.", "structure": {"cell": {"a": 9.886, "b": 11.59, "c": 9.983}, "sites": [["Cs", "4c", 0.1503, 0.25, 0.0889], ["Cs", "8d", 0.0461, 0.5403, 0.2973], ["Sb", "4c", 0.2253, 0.25, 0.5208], ["S", "4c", 0.0081, 0.25, 0.4247], ["S", "4c", 0.2026, 0.25, 0.7541], ["S", "8d", 0.1606, 0.5823, 0.9572]], "relaxed_in": "r²SCAN+rVV10", "starting_structure": "a measured one from the Crystallography Open Database"}, "values": {"conductivity_W_per_m_K": 0.29, "conductivity_by_axis_W_per_m_K": {"a": 0.27, "b": 0.31, "c": 0.28}, "isotopically_pure_conductivity_W_per_m_K": 0.29, "conductivity_in_100_nm_grains_W_per_m_K": 0.27, "conductivity_by_axis_within_one_100_nm_grain_W_per_m_K": {"a": 0.26, "b": 0.29, "c": 0.25}, "frequency_below_which_heat_is_carried_in_100_nm_grains_cm-1": {"50%": 24, "90%": 66}, "percent_of_heat_by_the_lowest_three_branches_in_100_nm_grains": 50, "lattice_thermal_diffusivity_mm2_per_s": 0.26, "isochoric_heat_capacity_MJ_per_m3_K": 1.09, "heat_carriers": {"median_free_path_nm": 5.2, "median_speed_km_per_s": 1.2, "median_lifetime_ps": 4.6, "percent_of_heat_capacity_that_carries_half_the_heat": 0.71}, "frequency_below_which_heat_is_carried_cm-1": {"50%": 21, "90%": 63}, "percent_of_heat_by_frequency_cm-1": {"0 to 10": 14, "10 to 20": 35, "20 to 30": 16, "30 to 40": 13, "40 to 50": 7, "50 to 60": 4, "60 to 70": 4, "70 to 80": 1, "80 to 90": 2, "over 90": 5}, "percent_of_heat_by_branch": {"1": 19, "2": 20, "3": 16, "4": 7, "5": 2, "6": 2, "7 to 96": 35}, "modes_that_carry_the_most_heat": [{"branch": 3, "at": "q = (0, 0, 1/5)", "equivalent_wavevectors": 2, "frequency_cm-1": 18, "speed_km_per_s": 2.5, "lifetime_ps": 12, "percent_of_heat": 5.5}, {"branch": 2, "at": "q = (0, 0, 1/5)", "equivalent_wavevectors": 2, "frequency_cm-1": 9, "speed_km_per_s": 1.3, "lifetime_ps": 40, "percent_of_heat": 4.6}, {"branch": 1, "at": "q = (1/5, 0, 0)", "equivalent_wavevectors": 2, "frequency_cm-1": 9, "speed_km_per_s": 1.4, "lifetime_ps": 33, "percent_of_heat": 4.4}, {"branch": 3, "at": "q = (0, 1/5, 0)", "equivalent_wavevectors": 2, "frequency_cm-1": 15, "speed_km_per_s": 2.4, "lifetime_ps": 12, "percent_of_heat": 4.1}, {"branch": 2, "at": "q = (1/5, 1/5, 0)", "equivalent_wavevectors": 4, "frequency_cm-1": 12, "speed_km_per_s": 1.4, "lifetime_ps": 19, "percent_of_heat": 4.0}, {"branch": 4, "at": "q = (1/5, 0, 1/5)", "equivalent_wavevectors": 4, "frequency_cm-1": 24, "speed_km_per_s": 2.2, "lifetime_ps": 5.6, "percent_of_heat": 3.2}, {"branch": 2, "at": "q = (1/5, 0, 1/5)", "equivalent_wavevectors": 4, "frequency_cm-1": 14, "speed_km_per_s": 1.4, "lifetime_ps": 12, "percent_of_heat": 3.0}, {"branch": 1, "at": "q = (0, 1/5, 1/5)", "equivalent_wavevectors": 4, "frequency_cm-1": 12, "speed_km_per_s": 1.3, "lifetime_ps": 13, "percent_of_heat": 2.5}], "heat_capacity_weighted_anharmonic_linewidth_percent_of_frequency": 7.0, "cubic_forces_at_classical_thermal_displacements_percent_of_harmonic": 23, "four_phonon_percent_of_heat_carrying_phonons_scattering": 24, "tunnelling_percent_of_conductivity": 44}, "ground_state": {"method": "r²SCAN+rVV10", "program": "dft", "energy_above_hull_meV_per_atom": 0, "magnetic_order": "none"}, "notes_on_the_results": {"notes": ["The conductivity would be 28% higher without four-phonon scattering, and unchanged in the relaxation-time approximation.", "Our own correction for the longest sound waves, which phono3py's mesh samples poorly, gives 10% of the conductivity.", "The grains' walls are taken to scatter every phonon. The conductivity in grains includes 0.12 W/(m K) of tunnelling, which was calculated again with the walls' scattering added to the modes' widths. The values by axis within one grain include tunnelling.", "Tunnelling isn't calculated again for the mean values without four-phonon scattering and with one isotope of each element, but is held at 0.12 W/(m K).", "By the fitted force constants, the lowest optical mode at Γ is 20 cm⁻¹, moving the atoms mostly along b, with 82% of its kinetic energy on Cs (63% on Cs1 and 18% on Cs2) and 11% on S; and the lowest mode of the waves that double the cell, at q = (0, 0, 1/2), is 18 cm⁻¹, moving the atoms mostly along b, with 75% of its kinetic energy on Cs (46% on Cs1 and 30% on Cs2), 14% on S and 11% on Sb. Under 40 cm⁻¹ the fit can be off by tens of cm⁻¹, and can hide a weak instability. A mode can be low because its atoms are heavy, so these shares needn't show which atom is held most loosely.", "At 300 K its phonons are strongly damped. Heat then also shifts their frequencies, which is left out, and can change the value by a third or more.", "A separate calculation of its harmonic spectrum, by frozen waves, found no imaginary mode at its own wavevectors.", "The remaining notes are on the crystal's structure and ground state.", "Learned potentials relaxed some other structures of this formula and put them higher, and DFT didn't calculate them, so one may still be lower."]}, "run_times": {"this_property": ["Drawing of randomly displaced supercells: 2 s on 4 vCPUs (AMD EPYC).", "r²SCAN+rVV10 single point, 50 runs: from 24 s (128 atoms, 2 k-points) to 73 s (160 atoms, 4 k-points) on 16 vCPUs (AMD EPYC), summing to 33 min.", "r²SCAN DFPT permittivity and Born charges with their ground state (32 atoms, 3×3×3 k-mesh, further k-points of its own for the field's response): 44 s on 16 vCPUs (AMD EPYC).", "phono3py and FourPhonon, phonon Boltzmann transport with three-phonon scattering and randomly sampled four-phonon processes, after a fit of force constants to given forces (32 atoms, 125 three-phonon q-points): 3.9 min on 16 vCPUs (AMD EPYC).", "Together these used 10 vCPU-hours."]}}